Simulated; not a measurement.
{"formula": "Ba3Sr6Ca2", "space_group": "C2/m", "property": "magnetic moments under pressure", "method": {"name": "r²SCAN, from cells of slightly less and more volume with the shape and atoms relaxed, at 0 K", "program": "dft", "known_error": "In our tests of r²SCAN on three strongly magnetic metals, the net moment's fall with pressure was within 12% of the measured one in two of them, but three times too small in YFe₂, and in 29 crystals whose d ln m/d ln V was 1 or more, another meta-GGA found no magnetic order in half, and typically differed by a factor of two in the rest."}, "caution": "Some of these results are doubtful; see the notes after them.", "structure": {"cell": {"a": 21.4, "b": 4.087, "c": 14.283, "beta": 91.4}, "sites": [["Ba", "2a", 0, 0, 0], ["Ba", "4i", 0.3614, 0, 0.1801], ["Sr", "4i", 0.0397, 0, 0.2847], ["Sr", "4i", 0.3183, 0, 0.8875], ["Sr", "4i", 0.4054, 0, 0.4632], ["Ca", "4i", 0.2226, 0, 0.377]], "relaxed_in": "r²SCAN", "starting_structure": "a calculated one from the Alexandria database"}, "values": {"log_moment_slope_with_log_volume": 0.04, "hydrostatic_bulk_modulus_GPa": 10.6}, "ground_state": {"method": "r²SCAN", "program": "dft", "energy_above_hull_meV_per_atom": 44, "magnetic_order": "antiferromagnetic"}, "notes_on_the_results": {"notes": ["With 2% less and more volume (steps of 0.02 in ln V), and the shape and atoms relaxed, in the same magnetic order, the pressure changes by +0.22 and −0.21 GPa, which is a bulk modulus of 10.6 GPa. Each 1% of volume changes a by 0.25%, b by 0.43% and c by 0.32%, and the angles too.", "The integral of the spin density's size, which is 0.57 μB per atom, changes by −0.07% when squeezed and by +0.09% when stretched, so d ln m/d ln V is 0.04.", "Its elastic constants didn't settle whether the structure is mechanically stable, and these results are for it with its symmetry kept.", "The remaining notes are on the crystal's structure and ground state.", "Only some starts reach its moments, and DFT often gives such a metal moments that the real one lacks, so this one's may not be real.", "In its magnetic order, a distortion shifts atoms by up to 0.08 Å, which is averaged out in the structure that is given."]}, "run_times": {"this_property": ["r²SCAN relaxation in a fixed cell, 9 runs (44 atoms, 48 k-points, spin-polarised): from 15 min (1 step) to 33 min (3 steps) on 16 vCPUs, summing to 3.0 h."]}}